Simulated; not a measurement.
{"material": "amorphous Hf₆₈Zr₁₇Al₁₀Si₅ oxide", "nominal_atomic_percent": {"Al": 3.39, "Hf": 23.05, "O": 66.1, "Si": 1.69, "Zr": 5.76}, "how_its_cells_were_made": "The learned potential PET-MAD-S 1.6 cooled 6 melts of about 100 atoms (starting temperature 4300 to 4500 K) at 94 to 99 K/ps, with its pressure corrected to DFT's, to 45% of their starting temperature, and then to 300 K in a few ps. VASP, in r²SCAN+rVV10 without spin, then relaxed each glass's atoms and volume at 0 K. Springs kept the hot anions from pairing. So fast a quench leaves more disorder than a real glass has, and the composition may really crystallise or unmix.", "cell": "Number 1 of 6. One cell's values scatter about the glass's.", "atoms_in_the_cell": {"Al": 4, "Hf": 23, "O": 66, "Si": 1, "Zr": 6}, "structure": {"method": "A learned potential's quench, last relaxed in r²SCAN+rVV10 by our DFT code.", "cubic_cell_side_angstrom": 10.535, "positions_angstrom": {"Al": [[7.44, 2.13, 5.01], [10.34, 6.51, 4.27], [1.78, 6.89, 2.01], [9.83, 7.35, 7.02]], "Hf": [[2.79, 6.79, 4.92], [4.2, 7.35, 9.64], [1.77, 1.92, 8.26], [10.1, 1.92, 3.56], [1.91, 4.07, 3.01], [5.06, 8.86, 6.18], [4.23, 4.13, 10.37], [4.65, 0.54, 8.71], [4.66, 2.46, 2.86], [4.26, 3.38, 6.01], [6.72, 3.07, 8.19], [9.89, 0.89, 10.42], [5.46, 10.03, 2.79], [7.95, 4.46, 2.38], [8.43, 7.52, 1.82], [0.43, 7.89, 10.04], [9.62, 3.92, 6.89], [2.95, 9.97, 0.76], [7.68, 8.84, 8.6], [7.98, 9.11, 4.84], [6.67, 5.81, 5.53], [1.81, 5.71, 7.81], [2.38, 0.53, 4.83]], "O": [[10.3, 2.46, 5.62], [6.1, 9.92, 4.74], [10.21, 1.39, 8.33], [1.45, 5.27, 1.35], [6.1, 4.43, 9.6], [5.29, 2.02, 7.31], [6.26, 3.08, 1.57], [10.5, 8.59, 8.16], [3.34, 5.36, 9.13], [1.15, 7.61, 3.62], [9.02, 8.97, 3.11], [5.82, 2.65, 4.66], [1.64, 2.13, 3.65], [2.23, 10.15, 2.71], [10.44, 3.54, 2.29], [2.71, 2.17, 6.33], [6.86, 7.76, 6.0], [1.06, 5.26, 4.4], [3.15, 6.15, 2.98], [8.39, 4.91, 5.63], [2.36, 7.93, 0.71], [0.01, 7.6, 1.51], [6.07, 9.78, 7.87], [2.56, 0.2, 9.23], [8.47, 4.19, 8.54], [10.45, 5.71, 6.94], [9.48, 7.63, 5.32], [6.23, 7.37, 9.34], [8.43, 0.67, 4.73], [3.65, 3.71, 4.1], [1.01, 3.79, 8.02], [3.44, 3.48, 1.59], [6.23, 1.66, 9.79], [4.82, 7.01, 4.78], [0.85, 2.37, 10.32], [8.45, 10.26, 9.74], [1.51, 7.34, 6.45], [4.1, 7.7, 7.53], [8.37, 6.95, 7.96], [4.19, 0.8, 3.95], [3.55, 2.58, 9.17], [4.45, 9.35, 9.98], [6.96, 6.16, 1.33], [8.28, 2.95, 3.66], [3.06, 8.94, 5.26], [5.86, 4.53, 6.84], [9.95, 0.71, 1.99], [3.11, 5.17, 6.29], [8.86, 4.95, 0.59], [9.05, 6.04, 3.11], [4.31, 0.81, 1.45], [8.54, 9.61, 6.79], [8.7, 7.71, 10.34], [0.4, 5.91, 9.57], [7.99, 2.33, 6.72], [0.73, 9.87, 0.36], [4.38, 8.6, 2.04], [0.34, 0.03, 4.47], [4.51, 6.05, 0.7], [3.82, 10.37, 7.0], [6.73, 8.21, 2.92], [1.28, 0.19, 6.76], [2.16, 7.64, 8.92], [8.47, 2.28, 0.44], [6.4, 5.24, 3.59], [6.86, 0.55, 1.78]], "Si": [[6.96, 1.79, 0.74]], "Zr": [[9.81, 0.63, 6.48], [5.21, 6.73, 2.52], [7.68, 5.88, 9.63], [2.23, 9.01, 7.4], [0.16, 4.23, 0.21], [0.37, 9.5, 2.56]]}}, "density": {"method": "The volume that VASP's r²SCAN+rVV10 gave after the learned potential's quench.", "known_error": "It was 4% from the measured density (root mean square) in 45 oxide glasses and dense films.", "g_per_cm3": 8.3}, "thermal_conductivity": {"method": "Calculated by the harmonic theory of Allen and Feldman, in r²SCAN+rVV10 without spin, by our plane-wave PAW DFT code. That relaxed the cell's atoms again at its volume, to 0.003 eV/Å, and found its force constants by perturbation theory, at 500 eV and Γ. They were interpolated to 4×4×4 wavevectors, with the long-ranged forces of the Born charges. A mode's diffusivity sums its couplings to the others by the heat flux, and we gave that sum's delta function a Gaussian's standard deviation of 1.2 meV, which is four spacings of the lower half of the modes. The modes have Bose–Einstein statistics, and the structure is frozen at every temperature. Anharmonicity, the long free paths of sound waves, any electrons' heat and a film's interfaces are left out.", "known_error": "It usually reads low, and it failed its check on films. For about 55 bulk oxide glasses at room temperature, it gave a median 0.8 of the measured value, and 0.65 to 1.1 for eight in ten. About a quarter of those were measured as diffusivities, which we multiplied by our own heat capacities. For 19 oxide and nitride films the median was 0.8 too, but that range was 0.5 to 1.6, and it predicted the changes between one laboratory's films no better than assuming none. In–Zn and In–Ga–Zn oxides read 0.45 to 0.75, and no oxide of Hf or Zr could be checked. Other temperatures are nearly unchecked, and the cold values can be much lower still, as Si₃N₄'s was at 100 K.", "at_300_k_w_per_m_k": 0.892, "along_x_y_and_z_at_300_k_w_per_m_k": [0.913, 0.892, 0.871], "by_temperature_w_per_m_k": {"100 K": 0.4, "150 K": 0.578, "200 K": 0.716, "250 K": 0.818, "300 K": 0.892, "400 K": 0.986, "500 K": 1.04, "600 K": 1.07}}, "dielectric_response": {"method": "Perturbation theory in r²SCAN+rVV10 by our DFT code, on a shifted 2×2×2 mesh, with the ions' part from the harmonic modes at Γ. One soft mode can dominate that part in a cell.", "known_error": "These weren't themselves checked against measurements. In 356 oxide cells both constants were a median 2% above those of a method in VASP, whose static constant erred by about 25% against measured oxides. That one was 1.6 to 1.8 times too high for five of nine films with much La or Zr, and only 0.4 to 0.6 of the four highest measured constants, those of Nb₂O₅, SrTa₂O₆, LaLuO₃ and a bismuth borate.", "electronic_dielectric_constant": 4.39, "static_dielectric_constant": 19.7, "mean_born_charges_e": {"Al": 3.09, "Hf": 5.02, "O": -2.45, "Si": 3.73, "Zr": 5.05}}, "run_times": ["r²SCAN+rVV10 relaxation, perturbation theory with a field and Allen–Feldman sums in our DFT code (100 atoms): 649 s on 16 vCPUs (AMD EPYC)."]}